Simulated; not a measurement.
{"material": "Rh₂Si on InGaP₂(110)", "family": "semiconductors under one contact", "design": {"semiconductor": "InGaP2", "face": "(110)", "contact": "Rh2Si"}, "name": "Rh₂Si on InGaP₂(110)", "semiconductor": "InGaP2", "semiconductor_face": "(110)", "contact": "Rh2Si", "contact_structure": "Co₂Si type", "contact_space_group": "Pnma", "spin": "none, so any magnetic order is left out", "terminating_element": null, "segregated_element": null, "method": "Periodic cells of alternating semiconductor and contact, each with two interfaces and its own orientation of the contact, which takes the strain. The learned potential PET-MAD chose each cell's endings and arrangement. Our DFT code then relaxed all but the semiconductor's middle in r²SCAN (PAW, 480 eV). A barrier joins r²SCAN's Fermi level to the bulk's HSE06 band edges through the electrostatic potential in that middle, with spin–orbit coupling in the valence edge. It and the interface energy are means of the cell's two interfaces. The interface energy is against the bulk semiconductor and the strained contact, whose strain energy is the learned potential's, at the chemical potentials given, which are in the middle of any range that is left free, and against the pure element for any added atoms. That with no reservoir has each cell at the potentials that favour it least, of those that the two crystals allow with the difference between the two mixed elements held as given. A relaxation has settled once its forces are under 0.12 eV/Å and the next step promises under 0.03 eV, or once they are under 0.35 eV/Å and two steps have gained under 0.03 eV.", "check_against_measurements": {"summary": "The calculated electron barriers were compared with 84 published values, for cleanly laid metals and a few silicides on 16 semiconductors, and their difference between two semiconductors under one contact was 0.42 eV off (root mean square), or 0.38 eV without two partly finished cases. Diamond, SiC, GaN and ZnO were then set aside, as their barriers had been 0.6 to 1.2 eV off in separate checks of changing the contact, and on the other eleven it was 0.30 eV off, against 0.58 eV for predicting none, with barriers that were 0.16 eV too low on average, and nearly 0.4 eV on ZnS, ZnTe and CdTe. The difference between two contacts on one III–V crystal was worse than predicting none, and so was that between two nitrides or other such compounds on Si or Ge. On Ge, counting a later comparison, six of the seven contacts that were calculated under 0.35 eV measure 0.49 to 0.60. The ordered alloys, InAs, GaSb, AlSb, AlP, BP, BAs, BeTe, CdSe, the polar faces of CdS, compound contacts on any of these but Si and Ge, hole barriers, interface energies and the effect of changing the face are unchecked.", "properties": {"electron barrier": {"bar": "missed, with an error in a change of 0.42 eV, against a bar of 0.40 and 1.50 for predicting no change, once two partly finished cases are counted", "least_change_taken_as_resolved": "0.45 eV"}}, "failed": {"a barrier's change between two contacts on one III–V crystal": "an error in a change of 0.22 eV, against a bar of 0.40 and 0.17 for predicting no change", "a barrier's change between two nitrides or other such compounds on Si or Ge": "an error in a change of 0.36 eV, against a bar of 0.40 and 0.26 for predicting no change"}}, "notes": ["every interface is clean and at 0 K; the search lets the outer 3 to 4 Å of each crystal mix, which for a reactive metal can take up most or all of the contact, as that may be only 11 Å thick", "the search is short and can miss the lowest arrangement, and the barriers have no image lowering or band bending", "the k-mesh is shifted to leave out the zone's centre, so states at a band's very edge aren't sampled; a negative barrier means that the Fermi level lies in the band, and its size is rough", "VASP supplied the band edges' small steps from the k-mesh to the true extrema, and the spin–orbit shift", "the two mixed elements' chemical potentials differ as the energies of formation of InP and GaP do, or as nearly as the contact allows", "InGaP₂ is an ordered crystal, which stands for the alloy with equal parts"], "caution": "Some of these results are doubtful; see the notes after them.", "electron_barrier_eV": 0.58, "hole_barrier_eV": 1.15, "hse06_band_gap_eV": 1.73, "interface_energy_J_per_m2": 0.53, "interface_energy_with_no_reservoir_J_per_m2": 0.89, "values_are": "means over the cells", "cells_without_a_result": 0, "barrier_standard_error_eV": 0.17, "barrier_standard_error_is": "from these cells' scatter", "chemical_potentials_against_the_elements_eV": {"In": -0.35, "Ga": -0.64, "P": -0.35, "Rh": -0.56, "Si": -1.12}, "cells": [{"contact_face": "(001)", "contact_strains_percent": [4.7, 2.0], "area_angstrom2": 45.7, "formula": "Ga14In14P28Rh32Si16", "electron_barrier_eV": 0.41, "hole_barrier_eV": 1.32, "interface_energy_J_per_m2": 0.34, "k_mesh": [4, 4, 1], "largest_force_eV_per_angstrom": 0.057, "relaxation_settled": true, "thickest_mixed_layer_angstrom": 0.0, "contact_atoms": 48, "contact_atoms_over_3.6_angstrom_from_the_semiconductors": 28, "structure_from_the_learned_potential": {"lattice_angstrom": [[4.002, 5.714, 0.0], [-4.002, 5.714, 0.0], [-2.033, -0.24, 41.746]], "species": ["Rh", "Rh", "Si", "Si", "Rh", "Rh", "Si", "Si", "Rh", "Rh", "Rh", "Rh", "In", "In", "P", "P", "P", "P", "Ga", "Ga", "In", "In", "P", "P", "Ga", "P", "Ga", "P", "P", "In", "P", "In", "Ga", "P", "Ga", "P", "P", "In", "P", "In", "Ga", "P", "Ga", "P", "P", "In", "P", "In", "Ga", "P", "Ga", "P", "P", "P", "In", "In", "Ga", "Ga", "P", "P", "In", "In", "P", "P", "P", "P", "Ga", "Ga", "Rh", "Rh", "Rh", "Rh", "Si", "Si", "Rh", "Rh", "Si", "Si", "Rh", "Rh", "Rh", "Rh", "Si", "Si", "Rh", "Rh", "Rh", "Rh", "Si", "Si", "Rh", "Rh", "Rh", "Rh", "Si", "Si", "Rh", "Rh", "Rh", "Rh", "Si", "Si", "Rh", "Rh"], "cartesian_positions_angstrom": [[0.012, 5.19, -15.826], [0.012, 10.904, -15.826], [2.012, 3.758, -15.472], [-1.99, 3.758, -15.472], [2.013, 7.203, -15.113], [-1.99, 7.202, -15.113], [0.009, 0.738, -13.904], [0.01, 6.451, -13.904], [0.01, 3.07, -13.826], [0.01, 8.784, -13.826], [2.011, 5.006, -13.43], [-1.991, 5.005, -13.43], [-1.991, 7.985, -12.275], [2.011, 7.986, -12.275], [0.009, 4.789, -12.189], [0.009, 10.502, -12.189], [2.011, 7.002, -9.982], [-1.992, 7.001, -9.981], [0.009, 5.685, -9.968], [0.008, 11.398, -9.968], [2.006, 8.577, -7.995], [-1.996, 8.576, -7.995], [0.005, 10.108, -7.997], [0.005, 4.395, -7.997], [4.002, 5.714, -6.003], [-2.001, 7.021, -6.003], [0.0, 5.714, -6.003], [2.001, 7.021, -6.003], [0.0, 10.119, -4.002], [2.001, 2.857, -4.002], [0.0, 4.406, -4.002], [-2.001, 2.857, -4.002], [4.002, 5.714, -2.001], [-2.001, 7.021, -2.001], [0.0, 5.714, -2.001], [2.001, 7.021, -2.001], [0.0, 10.119, 0.0], [2.001, 2.857, 0.0], [0.0, 4.406, 0.0], [-2.001, 2.857, 0.0], [4.002, 5.714, 2.001], [-2.001, 7.021, 2.001], [0.0, 5.714, 2.001], [2.001, 7.021, 2.001], [0.0, 10.119, 4.002], [2.001, 2.857, 4.002], [0.0, 4.406, 4.002], [-2.001, 2.857, 4.002], [4.002, 5.714, 6.003], [-2.001, 7.021, 6.003], [0.0, 5.714, 6.003], [2.001, 7.021, 6.003], [-0.003, 4.409, 8.02], [-0.003, 10.122, 8.02], [1.998, 8.579, 7.98], [-2.004, 8.579, 7.98], [-0.01, 11.439, 10.013], [-0.01, 5.726, 10.013], [1.992, 7.009, 9.979], [-2.01, 7.009, 9.979], [1.995, 8.599, 11.913], [-2.007, 8.599, 11.913], [-0.006, 10.135, 12.024], [-0.006, 4.422, 12.024], [1.981, 7.388, 14.136], [-2.021, 7.388, 14.136], [-0.015, 10.85, 14.298], [-0.015, 5.136, 14.298], [-0.018, 7.567, 15.386], [-0.018, 1.853, 15.386], [1.985, 5.636, 15.697], [-2.017, 5.636, 15.697], [1.983, 3.332, 15.776], [-2.019, 3.332, 15.776], [-0.017, 9.813, 16.983], [-0.017, 4.099, 16.983], [-0.014, 6.353, 17.412], [-0.014, 0.64, 17.411], [1.987, 7.807, 17.727], [-2.015, 7.807, 17.727], [1.983, 5.14, 18.727], [-2.019, 5.14, 18.727], [-0.02, 9.333, 19.284], [-0.02, 3.619, 19.284], [-0.017, 6.999, 19.602], [-0.017, 1.285, 19.602], [1.98, 8.682, 20.536], [-2.022, 8.682, 20.536], [1.984, 6.322, 20.821], [-2.018, 6.322, 20.821], [-0.019, 10.518, 21.338], [-0.019, 4.805, 21.338], [-0.02, 7.673, 22.306], [-0.02, 1.96, 22.306], [-2.022, 3.469, 22.824], [1.981, 3.469, 22.824], [1.981, 5.823, 23.106], [-2.021, 5.823, 23.106], [-0.022, 9.854, 24.059], [-0.022, 4.141, 24.059], [-0.021, 6.48, 24.344], [-0.021, 0.766, 24.344], [1.978, 7.996, 24.912], [-2.024, 7.996, 24.912]]}, "structure_relaxed_in_r2scan": {"lattice_angstrom": [[4.002, 5.714, 0.0], [-4.002, 5.714, 0.0], [-2.028, -0.235, 41.78]], "species": ["Rh", "Rh", "Si", "Si", "Rh", "Rh", "Si", "Si", "Rh", "Rh", "Rh", "Rh", "In", "In", "P", "P", "P", "P", "Ga", "Ga", "In", "In", "P", "P", "Ga", "P", "Ga", "P", "P", "In", "P", "In", "Ga", "P", "Ga", "P", "P", "In", "P", "In", "Ga", "P", "Ga", "P", "P", "In", "P", "In", "Ga", "P", "Ga", "P", "P", "P", "In", "In", "Ga", "Ga", "P", "P", "In", "In", "P", "P", "P", "P", "Ga", "Ga", "Rh", "Rh", "Rh", "Rh", "Si", "Si", "Rh", "Rh", "Si", "Si", "Rh", "Rh", "Rh", "Rh", "Si", "Si", "Rh", "Rh", "Rh", "Rh", "Si", "Si", "Rh", "Rh", "Rh", "Rh", "Si", "Si", "Rh", "Rh", "Rh", "Rh", "Si", "Si", "Rh", "Rh"], "cartesian_positions_angstrom": [[0.009, 5.199, -15.879], [0.009, 10.912, -15.879], [2.009, 3.733, -15.495], [-1.993, 3.733, -15.495], [2.009, 7.157, -15.129], [-1.993, 7.157, -15.129], [0.008, 0.727, -13.943], [0.008, 6.44, -13.943], [0.008, 3.089, -13.859], [0.007, 8.802, -13.859], [2.008, 4.954, -13.371], [-1.994, 4.954, -13.371], [-1.993, 7.956, -12.322], [2.009, 7.956, -12.322], [0.007, 4.792, -12.195], [0.007, 10.506, -12.195], [2.006, 7.002, -9.994], [-1.996, 7.002, -9.994], [0.005, 5.68, -9.96], [0.005, 11.394, -9.96], [2.004, 8.567, -8.01], [-1.998, 8.567, -8.01], [0.003, 10.107, -7.98], [0.003, 4.393, -7.98], [4.002, 5.714, -6.003], [-2.001, 7.021, -6.003], [0.0, 5.714, -6.003], [2.001, 7.021, -6.003], [0.0, 10.119, -4.002], [2.001, 2.857, -4.002], [0.0, 4.406, -4.002], [-2.001, 2.857, -4.002], [4.002, 5.714, -2.001], [-2.001, 7.021, -2.001], [0.0, 5.714, -2.001], [2.001, 7.021, -2.001], [0.0, 10.119, 0.0], [2.001, 2.857, 0.0], [0.0, 4.406, 0.0], [-2.001, 2.857, 0.0], [4.002, 5.714, 2.001], [-2.001, 7.021, 2.001], [0.0, 5.714, 2.001], [2.001, 7.021, 2.001], [0.0, 10.119, 4.002], [2.001, 2.857, 4.002], [0.0, 4.406, 4.002], [-2.001, 2.857, 4.002], [4.002, 5.714, 6.003], [-2.001, 7.021, 6.003], [0.0, 5.714, 6.003], [2.001, 7.021, 6.003], [-0.004, 4.414, 8.015], [-0.004, 10.128, 8.015], [1.997, 8.577, 7.989], [-2.005, 8.577, 7.989], [-0.007, 11.432, 10.019], [-0.007, 5.718, 10.019], [1.994, 7.006, 9.969], [-2.008, 7.006, 9.969], [1.991, 8.59, 11.901], [-2.011, 8.59, 11.901], [-0.01, 10.131, 12.022], [-0.01, 4.418, 12.022], [1.986, 7.414, 14.142], [-2.016, 7.414, 14.142], [-0.014, 10.836, 14.326], [-0.014, 5.123, 14.326], [-0.015, 7.527, 15.33], [-0.015, 1.814, 15.33], [1.986, 5.652, 15.706], [-2.016, 5.652, 15.706], [1.986, 3.334, 15.787], [-2.016, 3.334, 15.787], [-0.016, 9.777, 16.983], [-0.015, 4.064, 16.983], [-0.016, 6.331, 17.411], [-0.016, 0.617, 17.411], [1.985, 7.824, 17.751], [-2.017, 7.824, 17.751], [1.985, 5.15, 18.702], [-2.017, 5.15, 18.702], [-0.017, 9.346, 19.3], [-0.017, 3.632, 19.3], [-0.016, 6.99, 19.602], [-0.016, 1.277, 19.602], [1.984, 8.717, 20.526], [-2.018, 8.717, 20.526], [1.984, 6.333, 20.824], [-2.018, 6.333, 20.824], [-0.017, 10.55, 21.351], [-0.017, 4.836, 21.351], [-0.018, 7.697, 22.303], [-0.018, 1.984, 22.303], [-2.019, 3.472, 22.837], [1.983, 3.472, 22.837], [1.983, 5.852, 23.128], [-2.019, 5.852, 23.128], [-0.018, 9.84, 24.065], [-0.018, 4.127, 24.065], [-0.018, 6.489, 24.342], [-0.018, 0.776, 24.342], [1.983, 7.998, 24.953], [-2.019, 7.998, 24.953]]}}, {"contact_face": "(011)", "contact_strains_percent": [4.7, -4.1], "area_angstrom2": 45.7, "formula": "Ga12In12P28Rh37Si16", "electron_barrier_eV": 0.75, "hole_barrier_eV": 0.98, "interface_energy_J_per_m2": 0.72, "rough_electron_barriers_at_the_semiconductors_upper_and_lower_faces_from_the_field_in_its_middle_eV": [0.59, 0.91], "k_mesh": [6, 4, 1], "largest_force_eV_per_angstrom": 0.113, "relaxation_settled": true, "thickest_mixed_layer_angstrom": 1.4, "contact_atoms": 53, "contact_atoms_over_3.6_angstrom_from_the_semiconductors": 36, "structure_from_the_learned_potential": {"lattice_angstrom": [[0.0, 5.714, 0.0], [-8.004, 0.0, 0.0], [2.744, -0.258, 40.717]], "species": ["Rh", "Rh", "Si", "Si", "Si", "Si", "Rh", "Rh", "Rh", "Rh", "Rh", "Rh", "P", "P", "P", "P", "Ga", "Ga", "In", "In", "P", "P", "Ga", "P", "Ga", "P", "P", "In", "P", "In", "Ga", "P", "Ga", "P", "P", "In", "P", "In", "Ga", "P", "Ga", "P", "P", "In", "P", "In", "Ga", "P", "Ga", "P", "P", "P", "In", "In", "P", "Ga", "Ga", "P", "In", "P", "In", "Rh", "P", "P", "P", "Rh", "Rh", "Rh", "Rh", "Rh", "Si", "Rh", "Si", "Si", "Si", "Rh", "Rh", "Rh", "Rh", "Rh", "Rh", "Rh", "Rh", "Si", "Si", "Si", "Si", "Rh", "Rh", "Rh", "Rh", "Rh", "Rh", "Rh", "Rh", "Si", "Si", "Si", "Si", "Rh", "Rh", "Rh", "Rh", "Rh", "Rh"], "cartesian_positions_angstrom": [[-6.368, 1.77, -14.65], [-2.364, 0.641, -14.629], [-2.13, 4.003, -14.572], [-6.13, 4.129, -14.557], [-0.374, 1.08, -13.511], [-4.401, 1.286, -13.502], [-0.176, 3.414, -13.461], [-4.156, 4.682, -13.445], [-6.638, 5.65, -12.376], [-2.642, 2.425, -12.309], [-1.49, 5.316, -11.966], [-5.65, 2.783, -11.967], [-7.725, 3.872, -11.344], [-3.876, 4.057, -11.349], [-2.133, 1.349, -10.296], [-5.926, 1.286, -10.23], [-0.015, 5.908, -9.887], [-3.994, 5.717, -9.69], [-6.043, 2.801, -8.096], [-1.954, 2.814, -8.109], [0.004, 4.439, -8.001], [-4.001, 4.302, -7.854], [-4.002, 0.0, -6.003], [-6.003, 1.308, -6.003], [0.0, 0.0, -6.003], [-2.001, 1.308, -6.003], [-4.002, 4.406, -4.002], [-6.003, 2.857, -4.002], [0.0, 4.406, -4.002], [-2.001, 2.857, -4.002], [-4.002, 0.0, -2.001], [-6.003, 1.308, -2.001], [0.0, 0.0, -2.001], [-2.001, 1.308, -2.001], [-4.002, 4.406, 0.0], [-6.003, 2.857, 0.0], [0.0, 4.406, 0.0], [-2.001, 2.857, 0.0], [-4.002, 0.0, 2.001], [-6.003, 1.308, 2.001], [0.0, 0.0, 2.001], [-2.001, 1.308, 2.001], [-4.002, 4.406, 4.002], [-6.003, 2.857, 4.002], [0.0, 4.406, 4.002], [-2.001, 2.857, 4.002], [-4.002, 0.0, 6.003], [-6.003, 1.308, 6.003], [0.0, 0.0, 6.003], [-2.001, 1.308, 6.003], [-3.941, 4.4, 8.004], [-0.059, 4.41, 8.031], [-5.999, 2.965, 7.898], [-1.988, 2.764, 8.084], [-6.038, 1.288, 9.751], [-8.001, 5.739, 9.984], [-4.095, 5.71, 9.98], [-2.096, 1.297, 10.258], [-6.032, 2.658, 11.805], [-4.457, 4.546, 12.022], [-2.406, 3.19, 12.056], [-0.884, 5.927, 12.292], [-0.043, 3.856, 12.779], [-6.861, 0.936, 13.517], [-2.749, 0.825, 13.644], [-4.841, 5.523, 14.086], [-0.951, 2.289, 14.251], [-7.794, 4.911, 14.75], [-3.841, 2.568, 14.794], [-6.36, 1.519, 15.655], [-5.967, 3.817, 15.732], [-2.279, 0.313, 15.744], [-2.062, 3.711, 15.874], [-4.352, 1.049, 16.796], [-0.332, 0.892, 16.877], [-4.104, 4.419, 16.928], [-0.054, 3.219, 16.94], [-2.526, 2.225, 17.844], [-6.533, 5.389, 17.817], [-1.639, 5.068, 18.311], [-5.641, 2.522, 18.269], [-4.097, 0.356, 19.146], [-0.086, 1.543, 19.177], [-7.818, 3.87, 19.263], [-3.822, 3.742, 19.261], [-2.12, 0.877, 20.278], [-6.11, 1.009, 20.268], [-1.844, 3.213, 20.407], [-5.846, 4.381, 20.387], [-4.291, 2.209, 21.255], [-0.29, 5.39, 21.256], [-3.425, 5.07, 21.737], [-7.421, 2.532, 21.748], [-5.872, 0.35, 22.587], [-1.862, 1.53, 22.6], [-1.596, 3.87, 22.719], [-5.596, 3.73, 22.716], [-3.895, 0.879, 23.727], [-7.895, 1.01, 23.74], [-3.615, 3.208, 23.836], [-7.625, 4.397, 23.837], [-6.068, 2.215, 24.678], [-2.067, 5.385, 24.693], [-5.193, 5.071, 25.164], [-1.186, 2.52, 25.19]]}, "structure_relaxed_in_r2scan": {"lattice_angstrom": [[0.0, 5.714, 0.0], [-8.004, 0.0, 0.0], [2.756, -0.237, 40.739]], "species": ["Rh", "Rh", "Si", "Si", "Si", "Si", "Rh", "Rh", "Rh", "Rh", "Rh", "Rh", "P", "P", "P", "P", "Ga", "Ga", "In", "In", "P", "P", "Ga", "P", "Ga", "P", "P", "In", "P", "In", "Ga", "P", "Ga", "P", "P", "In", "P", "In", "Ga", "P", "Ga", "P", "P", "In", "P", "In", "Ga", "P", "Ga", "P", "P", "P", "In", "In", "P", "Ga", "Ga", "P", "In", "P", "In", "Rh", "P", "P", "P", "Rh", "Rh", "Rh", "Rh", "Rh", "Si", "Rh", "Si", "Si", "Si", "Rh", "Rh", "Rh", "Rh", "Rh", "Rh", "Rh", "Rh", "Si", "Si", "Si", "Si", "Rh", "Rh", "Rh", "Rh", "Rh", "Rh", "Rh", "Rh", "Si", "Si", "Si", "Si", "Rh", "Rh", "Rh", "Rh", "Rh", "Rh"], "cartesian_positions_angstrom": [[-6.41, 1.722, -14.667], [-2.395, 0.663, -14.635], [-2.138, 4.002, -14.564], [-6.137, 4.109, -14.551], [-0.422, 1.093, -13.496], [-4.439, 1.254, -13.487], [-0.158, 3.439, -13.467], [-4.146, 4.65, -13.456], [-6.627, 5.685, -12.433], [-2.637, 2.382, -12.367], [-1.513, 5.292, -11.944], [-5.618, 2.777, -11.956], [-7.682, 3.896, -11.368], [-3.806, 4.035, -11.36], [-2.14, 1.373, -10.307], [-5.932, 1.269, -10.229], [-0.029, 5.902, -9.903], [-3.985, 5.71, -9.703], [-6.039, 2.8, -8.102], [-1.961, 2.807, -8.105], [0.0, 4.437, -8.005], [-4.002, 4.31, -7.856], [-4.002, 0.0, -6.003], [-6.003, 1.308, -6.003], [0.0, 0.0, -6.003], [-2.001, 1.308, -6.003], [-4.002, 4.406, -4.002], [-6.003, 2.857, -4.002], [0.0, 4.406, -4.002], [-2.001, 2.857, -4.002], [-4.002, 0.0, -2.001], [-6.003, 1.308, -2.001], [0.0, 0.0, -2.001], [-2.001, 1.308, -2.001], [-4.002, 4.406, 0.0], [-6.003, 2.857, 0.0], [0.0, 4.406, 0.0], [-2.001, 2.857, 0.0], [-4.002, 0.0, 2.001], [-6.003, 1.308, 2.001], [0.0, 0.0, 2.001], [-2.001, 1.308, 2.001], [-4.002, 4.406, 4.002], [-6.003, 2.857, 4.002], [0.0, 4.406, 4.002], [-2.001, 2.857, 4.002], [-4.002, 0.0, 6.003], [-6.003, 1.308, 6.003], [0.0, 0.0, 6.003], [-2.001, 1.308, 6.003], [-3.943, 4.394, 7.997], [-0.063, 4.406, 8.028], [-5.999, 2.967, 7.904], [-1.986, 2.758, 8.09], [-6.037, 1.279, 9.744], [-8.005, 5.743, 9.994], [-4.079, 5.699, 9.984], [-2.112, 1.308, 10.251], [-6.089, 2.689, 11.76], [-4.461, 4.522, 12.023], [-2.414, 3.146, 12.088], [-0.88, 5.948, 12.294], [-0.077, 3.879, 12.77], [-6.86, 0.961, 13.495], [-2.77, 0.821, 13.646], [-4.855, 5.54, 14.066], [-0.914, 2.254, 14.276], [-7.803, 4.932, 14.733], [-3.828, 2.593, 14.779], [-6.359, 1.508, 15.668], [-5.945, 3.821, 15.684], [-2.287, 0.339, 15.743], [-2.049, 3.727, 15.847], [-4.34, 1.053, 16.768], [-0.319, 0.913, 16.874], [-4.083, 4.382, 16.936], [-0.017, 3.27, 16.914], [-2.476, 2.232, 17.824], [-6.505, 5.378, 17.832], [-1.636, 5.092, 18.294], [-5.654, 2.504, 18.266], [-4.083, 0.393, 19.12], [-0.086, 1.517, 19.16], [-7.815, 3.881, 19.269], [-3.818, 3.732, 19.254], [-2.104, 0.874, 20.283], [-6.09, 1.007, 20.267], [-1.833, 3.246, 20.403], [-5.816, 4.35, 20.401], [-4.279, 2.223, 21.273], [-0.27, 5.373, 21.273], [-3.437, 5.086, 21.734], [-7.429, 2.512, 21.74], [-5.885, 0.378, 22.603], [-1.88, 1.508, 22.608], [-1.613, 3.873, 22.729], [-5.611, 3.728, 22.732], [-3.893, 0.874, 23.736], [-7.898, 1.016, 23.752], [-3.62, 3.245, 23.868], [-7.63, 4.361, 23.862], [-6.063, 2.237, 24.714], [-2.057, 5.372, 24.719], [-5.228, 5.072, 25.183], [-1.218, 2.515, 25.207]]}}], "notes_on_the_results": {"notes": ["in cell 2 the two interfaces together are rich in the semiconductor's anions, as the search could choose among a face's endings and add atoms; a real contact with fewer to draw on could have another barrier", "the search could add or remove atoms at the chemical potentials given, as if from a reservoir, and the interface energy includes what that gained; had the two crystals been their only source, with pure elements left over or the alloy's proportions shifted, the same cells would give 0.89 J/m², or less if those elements reacted in turn"]}, "run_times": ["structure search with the learned potential PET-MAD, 3 runs (104 to 168 atoms): 448 to 774 s each on 16 vCPUs (AMD EPYC, Intel Xeon).", "r²SCAN relaxation in our DFT code, 2 runs (104 to 105 atoms): 66 to 71 s each on 16 vCPUs (AMD EPYC).", "r²SCAN single point in our DFT code (104 atoms): 260 s on 16 vCPUs (AMD EPYC).", "r²SCAN single point in our DFT code (105 atoms): 130 s on 16 vCPUs (AMD EPYC)."]}